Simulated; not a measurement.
{"formula": "Co3InSnS2", "space_group": "R-3m", "property": "point defect", "of": {"defect": "P on S's site"}, "method": {"name": "r²SCAN supercell at one k-point, searched from several starting structures in PBEsol, corrected for its size, and set against HSE06's band edges", "program": "VASP 6.6.1, with our DFT code for the band edges and the permittivity, and pydefect 0.10.1 for the correction", "known_error": "Twenty-four acceptors' levels were 0.26 eV from measured ones on average, and mostly too deep; formation energies were 0.5 eV off for Schottky and Frenkel pairs, nearly all in halides, and a like calculation of neutral oxygen vacancies was 0.8 eV off."}, "notes": ["Charges from +1 to −1 were calculated, in a supercell of 56 atoms whose images lie 10.5 Å apart. There, at one mean-value k-point, away from Γ, VASP relaxed eight defect structures with PBEsol, and then, with r²SCAN, the best at each charge that the defect held. A relaxation stops, often at its first step in the second functional, once it is predicted to gain under 4 meV more in the first or 8 meV in the second, and that gain is counted. One that runs out of steps may have up to 50 meV left. The size correction (after Kumagai and Oba) uses a static permittivity of 51 to 52 by axis.", "This method can miss carriers that trap themselves on low-spin Co in its oxides, so it may miss one on Co here, and a shallow level may in truth be deep.", "Only the nearest neighbours are listed, so longer bonds may be left out. HSE06 may make the gap of a non-magnetic compound of Co far too wide, as it does pyrite's by over 1 eV, so levels may lie nearer one edge or both than is given. The edges' error also passes into the formation energies of charged states, and of those with a shallow or localised carrier.", "The remaining notes are on the crystal's structure and ground state.", "r²SCAN puts the magnetic metals Cr, Fe and Co too low in energy beside many of their compounds, so this crystal's energy above the hull may be too high."], "caution": "Some of these results are doubtful; see the notes after them.", "structure": {"cell": {"a": 5.252, "c": 13.528}, "sites": [["Co", "9d", 0.5, 0, 0.5], ["In", "3a", 0, 0, 0], ["Sn", "3b", 0, 0, 0.5], ["S", "6c", 0, 0, 0.279]], "relaxed_in": "r²SCAN", "starting_structure": "a calculated one from the Materials Project"}, "values": {"host_band_gap_eV": 0.72, "stable_charges": [0, -1], "transition_levels": [{"charges": "0/-1", "above_valence_band_eV": 0.01, "below_conduction_band_eV": 0.71, "kind": "shallow acceptor"}], "formation_energy_with_fermi_level_at_valence_band_top_eV": {"0": 1.31, "-1": 1.31}, "formation_energy_with_fermi_level_in_mid_gap_eV": 0.95, "growth_for_these_energies": {"favours_the_defect": "most", "chemical_potentials_from_elements_at_0_K_eV": {"P": -1.37, "S": -1.02}, "in_equilibrium_with": ["the phases into which the crystal would decompose, in its place", "elemental Co", "solid CoS from our own calculations", "solid Co₂P (structure by analogy)"]}}, "ground_state": {"method": "r²SCAN", "program": "our DFT code", "energy_above_hull_meV_per_atom": 34, "magnetic_order": "none"}, "notes_on_the_results": {"notes": ["Aligned by the mean electrostatic potential, HSE06's valence-band top lies 0.36 eV below r²SCAN's, and its conduction-band bottom 0.12 eV above r²SCAN's, whose gap is 0.24 eV with the supercell's settings. These values leave out spin–orbit coupling, which hardly changes the ground state's gap. Unless it is said below, a deep level stays put while those edges move, so its depth changes by that edge's shift.", "The level (0/−1) is shallow: no deeper state of its hole was found by a search that began in PBEsol, and a hydrogen-like model with a calculated band mass of 0.96 free-electron masses binds it by under 0.01 eV.", "At a charge of −1, it has 3 Co at 2.17 Å, where S had 3 Co at 2.15 Å.", "These energies put the crystal 34 meV per atom above its competing phases of other formulas, so it is taken as level with them, which narrows the chemical potentials' range or fixes them.", "The remaining notes are on the crystal's structure and ground state.", "In r²SCAN, a gap as narrow as this crystal's is often half the real one, or less."]}, "run_times": {"this_property": ["Our DFT code, r²SCAN single point (7 atoms, 108 k-points): 7 s on 4 vCPUs (AMD EPYC).", "Our DFT code, HSE06 single point with band energies, 2 runs (7 atoms, 5×5×5 k-mesh): 35 s (bands at 3 k-points) and 49 s (bands at 5 k-points) on 16 vCPUs (AMD EPYC).", "Our DFT code, HSE06 single point (7 atoms, 5×5×5 k-mesh): 21 s on 16 vCPUs (AMD EPYC).", "Our DFT code, r²SCAN single point with band energies (7 atoms, 6×6×6 k-mesh, bands at 4 k-points): 7 s on 4 vCPUs (AMD EPYC).", "Our DFT code, r²SCAN DFPT Γ-point phonons, permittivity and Born charges with their ground state (7 atoms, 7×7×7 k-mesh, further k-points of its own for the field's response): 45 s on 16 vCPUs (AMD EPYC).", "pydefect, finite-size charge corrections, 7 runs: 2 s each on 4 vCPUs (Intel Xeon), summing to 14 s.", "Its runs, timed or not, include those on the perfect crystal, and any on an element, but not those behind its hull of competing phases."]}}